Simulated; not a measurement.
{"formula": "Hf2NbVGe2", "space_group": "Immm", "property": "electric field gradients and quadrupole couplings", "method": {"name": "r²SCAN", "program": "dft", "known_error": "In our tests on 74 crystals, 83 quadrupole couplings of various elements lay typically 10% from the measured ones, and within 25% four times in five, though small ones can be far off."}, "notes": ["The gradients are for atoms at rest. Vzz is the tensor's principal value of largest size. A coupling is the size of eQVzz/h, for the isotope's tabulated quadrupole moment Q (Stone, IAEA, INDC(NDS)-0833, 2021).", "Spin–orbit coupling is left out, which can move the gradients at and beside Hf. In our tests it moved some heavy elements' by next to nothing, and Bi's in Bi₂Se₃ by over half."], "caution": "Some of these results are doubtful; see the notes after them.", "structure": {"cell": {"a": 3.65, "b": 3.886, "c": 14.625}, "sites": [["Hf", "4i", 0, 0, 0.1775], ["Nb", "2b", 0, 0.5, 0.5], ["V", "2d", 0.5, 0, 0.5], ["Ge", "4i", 0, 0, 0.3679]], "relaxed_in": "r²SCAN", "starting_structure": "a calculated one from the Open Quantum Materials Database"}, "values": {"sites": {"Hf": {"Vzz_1e21_V_per_m2": -13.2, "asymmetry": 0.35, "isotope": "177Hf", "quadrupole_coupling_size_MHz": 1079, "highest_NQR_line_MHz": 228}, "Nb": {"Vzz_1e21_V_per_m2": -4.86, "asymmetry": 0.55, "Vzz_axis": "along a", "isotope": "93Nb", "quadrupole_coupling_size_MHz": 37.6, "highest_NQR_line_MHz": 6.11}, "V": {"Vzz_1e21_V_per_m2": -3.3, "asymmetry": 0.12, "isotope": "51V", "quadrupole_coupling_size_MHz": 4.15, "highest_NQR_line_MHz": 0.889}, "Ge": {"Vzz_1e21_V_per_m2": 2.52, "asymmetry": 0.19, "isotope": "73Ge", "quadrupole_coupling_size_MHz": 11.9, "highest_NQR_line_MHz": 1.98}}}, "ground_state": {"method": "r²SCAN", "program": "dft", "energy_above_hull_meV_per_atom": 3, "magnetic_order": "none"}, "notes_on_the_results": {"notes": ["By Löwdin's projections, Nb's d orbitals hold 4.44 electrons, and dxy + dx²−y² − (dxz + dyz)/2 − dz² is −0.14, with z along the axis of Vzz. These counts move charge from anions to cations, so they compare only between sites with like neighbours, and to about 0.03 electron. A positive imbalance makes Vzz more positive, but uneven p orbitals, which aren't counted, often outweigh it.", "At Hf, V and Ge, a coarser mesh of k-points may change the gradient by up to a quarter, or by 0.04 × 10²¹ V/m² where it is small."]}, "run_times": {"this_property": ["r²SCAN single point with electric field gradients, 2 runs (6 atoms): 11 s (1,944 k-points) and 18 s (4,096 k-points) on 16 vCPUs (AMD EPYC).", "r²SCAN single point (6 atoms, 972 k-points): 34 s on 4 vCPUs (AMD EPYC).", "Together these used 10 vCPU-minutes."]}}